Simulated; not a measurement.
{"formula": "Fe3SnC", "space_group": "Pm-3m", "property": "surface energy and work function", "of": {"face": "(1 0 0)", "terminations": ["FeSn, with Fe2C at 1.96 Å beneath it as cut", "Fe2C, with FeSn at 1.96 Å beneath it as cut"]}, "method": {"name": "r²SCAN on a slab", "program": "dft", "known_error": "In our r²SCAN tests on four faces of Fe and Ni, work functions were 0.25 to 1.0 eV too low, and Fe's mean surface energy matched measurement; other magnets' are untested."}, "notes": ["The slab was started in the crystal's magnetic order, and no other was tried at the face.", "The surface stress is rough: in our test on one face of a metal, it went from 0.8 to 1.9 N/m with the mesh and the thickness.", "The moments are sizes, for each element's outermost atoms, however deep those lie. Each is within a sphere whose radius is about 0.4 of its atom's shortest bond, so a change in that bond at the face changes the value by that alone.", "The cut breaks 25.9 Fe–Fe (2.74 to 2.82 Å), 25.9 Fe–Sn (2.74 to 2.82 Å) and 6.5 Fe–C (1.96 Å) bonds per nm², for the two new faces together.", "The slab's two sides differ, so its energy and stress are their means, and any pair of numbers is in the order of the terminations.", "The slab is bare and stoichiometric. A learned potential (PET-OMat) chose its cut and starting positions, from which r²SCAN relaxed it, with its middle held. A reconstruction may have been missed, and no other thickness was tried.", "The values leave out spin–orbit coupling.", "The remaining notes are on the crystal's structure and ground state.", "r²SCAN puts the magnetic metals Cr, Fe and Co too low in energy beside many of their compounds, so one that has been made can seem unstable, most of all where that element is among its competing phases. r²SCAN puts grey tin, the reference for Sn, about 0.1 eV per atom too far below white tin, the metal (against the real difference in Mehl et al., arXiv:2010.07168). So a metal's formation energy can be about 0.1 eV too high for each Sn atom, as our fit to measured intermetallics also finds, with a wide scatter. That changes its energy above the hull only where elemental Sn is a competing phase.", "r²SCAN can give a metal moments that are too large, or that the real one lacks, and can choose the wrong order."], "caution": "The crystal's structure or ground state is in some doubt; see the notes after the results.", "values": {"mean_surface_energy_J_per_m2": 1.29, "work_function_eV": [4.27, 4.76], "mean_tensile_surface_stress_averaged_over_directions_N_per_m": 1.8, "outer_atoms_move_out_from_slab_middle_A": [{"Fe": -0.11, "Sn": 0.26}, {"Fe": -0.1, "C": 0.07}], "moment_within_spheres_of_topmost_atoms_μB": [{"Fe": 2.46}, {"Fe": 2.47}], "their_moment_within_spheres_in_the_crystal_μB": [{"Fe": 2.2}, {"Fe": 2.2}]}, "structure": {"cell": {"a": 3.929}, "sites": [["Fe", "3c", 0, 0.5, 0.5], ["Sn", "1a", 0, 0, 0], ["C", "1b", 0.5, 0.5, 0.5]], "relaxed_in": "r²SCAN", "starting_structure": "a calculated one from the Materials Project", "slab": {"atoms": 30, "thickness_A": 11.8, "surface_cell": {"a": 5.48, "b": 5.63, "gamma": 90.0}}}, "ground_state": {"method": "r²SCAN", "program": "dft", "energy_above_hull_meV_per_atom": 172, "magnetic_order": "antiferromagnetic"}, "notes_on_the_results": {"notes": ["The remaining notes are on the crystal's structure and ground state.", "In its magnetic order, a distortion strains the crystal by up to 2.7%, which is averaged out in the structure that is given."]}, "run_times": {"this_property": ["The learned potential PET-OMat, first guess at the structure, which DFT may not use (10 atoms): 13 s on 4 vCPUs (AMD EPYC).", "The learned potential PET-OMat, screening and relaxations of candidate slabs, 3 runs (at most 96 atoms): from 34 s (1 face) to 75 s (7 faces) on 16 vCPUs (Intel Xeon), summing to 2.5 min.", "r²SCAN relaxation in a fixed cell, 5 runs (spin-polarised, cell with vacuum): from 94 s (40 atoms, 35 k-points, 6 steps) to 8.7 min (60 atoms, 28 k-points, 6 steps) on 16 vCPUs, summing to 21 min.", "r²SCAN single point, 8 runs (spin-polarised): from 44 s (10 atoms, 1,500 k-points) to 6.4 min (40 atoms, 70 k-points, cell with vacuum) on 16 vCPUs (AMD EPYC), summing to 18 min.", "r²SCAN single point (60 atoms, 60 k-points, spin-polarised, cell with vacuum): 6.6 min on 32 vCPUs (AMD EPYC).", "Together these used 15 vCPU-hours.", "These runs were for 5 cuts of its faces together."]}}